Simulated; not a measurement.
{"material": "amorphous SiO₂/largely crystalline HfO₂ with an oxide layer of 50% Ge and 50% Tl", "family": "dipole layers between amorphous silica and largely crystalline hafnia", "design": {"dopant": "Tl", "codopant": "Ge", "share": 50}, "added_cations_1e14_per_cm2": {"Ge": 3.63, "Tl": 3.63}, "method": "Learned potentials made this structure. NEP89 quenched the two films, and PET-MAD relaxed them, and then, with every mass set to 25 u, melted the middle of the stack at 5000 K, held it at 3200 K for 4.5 ps, cooled it to 1400 K in 9 ps and then to 100 K, and relaxed it. r²SCAN at 500 eV (PAW, Γ point, dipole correction) then relaxed it for up to 12 steps, towards 0.12 eV/Å. Atoms tagged 0 stayed where the potentials put them, and those tagged 2 moved as one body. The undoped stacks' and crystalline oxides' values were calculated beforehand in the DFT code, with the same PAW files. A threshold shift is the vacuum step of a blank, which is the same stack with a layer of HfO₂, less this stack's.", "check_against_measurements": "This method missed its check: for six elements, differences between mean shifts were 0.32 V off, where 0.25 was allowed and predicting no change gives 0.44. That supports a large change's direction, and not its size. The other quantities are unchecked. No measured shift was compared for Ge. No measured shift was compared for Tl.", "limits": "There is no silicon channel, gate metal or fixed charge, and the layer was put at the interface by hand. The potentials have no explicit long-range electrostatics. PET-MAD's energies favour large dipoles more than r²SCAN's do, so it probably exaggerates differences between layers. The slab's free faces can set its gap. The melt's height is fixed by an assumed volume for each oxide, which the added thickness mostly repeats.", "note": "This is one small glass. Its step scatters from glass to glass by 0.6 to 1.2 V, depending on the layer, so only the mean of many is a prediction. A state's shares are as the DFT code divides it among the atoms, and another division would give other shares.", "zero_of_the_shifts": "The blank only adds HfO₂ to HfO₂, which should shift nothing, yet its vacuum step lies 0.26 ± 0.05 V from that of the stack with no layer, for an unknown cause. So the zero of these shifts is unsure by about that much, and those from the blank were mostly more negative than the measured ones.", "threshold_shift_of_all_cells_V": {"mean": -0.809, "standard_error": 0.084, "cells": 128, "mean_from_the_stack_with_no_layer": -0.544}, "r2SCAN": {"vacuum_step_hafnia_less_silica_eV": -0.762, "slab_gap_eV": 3.648, "highest_filled_state_shares": {"O": 0.62, "Si": 0.02, "Hf": 0.01, "Tl": 0.34, "Ge": 0.0}, "lowest_empty_state_shares": {"O": 0.33, "Si": 0.01, "Hf": 0.04, "Tl": 0.61, "Ge": 0.01}, "threshold_shift_V": -1.067, "largest_force_left_eV_per_angstrom": 0.077, "dopants": {"Ge": {"effective_coordination_number": 4.18, "oxygen_bond_angstrom": 1.765, "share_of_its_oxygens_on_Si": 0.47, "share_of_its_oxygens_on_Hf": 0.4}, "Tl": {"effective_coordination_number": 3.17, "oxygen_bond_angstrom": 2.576, "share_of_its_oxygens_on_Si": 0.57, "share_of_its_oxygens_on_Hf": 0.57}}, "Si_O_Si_bridges": 43, "oxygens_on_one_Si": 10, "O_O_bonds": 0}, "structure_from_the_learned_potentials": {"cell_angstrom": [10.5, 10.5, 29.0], "elements": "O O Si O O Si O O O O Si Si O Si O O Si Si Si O Si O O O Si Si O O O O Si Si O O O O Si O O O O O Si O Si Si O Si O O O O Si O O O O O O O O Si O Si Si Si O O Si O O O O O Hf O O O O O O Hf Hf Hf Hf O Hf Hf O O O O O O O Hf O Hf O O O O O O Hf O Hf Hf O O Hf O Hf O O O O O Hf Hf Hf O O Hf O O O Hf O O O Hf Hf O O Hf O O O O Hf Hf O O O Tl O Tl Tl Ge O O O Ge O O O O Ge Ge O Tl", "tags": "100111001101111001110010100101000110100000010100001100010110011111110101211221212111122111112222212112211222112221221111111122221112212212112222111111111111111111", "positions_angstrom": [[10.163, 5.194, 11.365], [4.109, 6.675, 7.377], [1.584, 4.051, 7.9], [9.121, 9.998, 12.111], [6.355, 3.725, 10.72], [10.121, 3.864, 12.322], [2.352, 7.379, 5.624], [8.678, 5.124, 7.517], [2.334, 1.407, 10.013], [3.202, 3.292, 11.631], [1.629, 8.667, 6.344], [0.705, 6.425, 11.386], [1.211, 9.45, 12.731], [1.662, 8.638, 9.532], [6.474, 10.004, 12.19], [1.655, 8.47, 7.97], [7.398, 9.168, 8.433], [2.425, 10.274, 13.389], [7.766, 10.376, 11.276], [4.447, 5.646, 10.835], [3.836, 0.393, 6.202], [2.869, 3.189, 7.432], [2.245, 9.935, 14.947], [0.127, 3.354, 7.736], [0.324, 4.247, 15.486], [7.943, 5.652, 6.153], [7.91, 9.407, 5.333], [0.441, 9.476, 10.232], [6.96, 10.434, 7.513], [1.435, 7.134, 10.106], [5.672, 6.67, 7.797], [6.789, 10.482, 5.892], [5.194, 10.15, 5.652], [3.066, 9.424, 9.77], [3.912, 9.816, 12.836], [5.534, 3.272, 6.558], [10.469, 9.186, 11.76], [0.074, 8.82, 5.856], [6.182, 8.06, 8.492], [6.534, 6.389, 6.465], [7.602, 4.289, 5.281], [2.514, 9.981, 5.95], [3.943, 3.288, 6.202], [4.733, 0.682, 10.613], [9.007, 8.393, 6.059], [5.053, 0.311, 12.194], [3.984, 0.674, 7.807], [2.973, 6.073, 6.371], [8.116, 2.613, 7.184], [3.692, 1.853, 5.448], [10.404, 4.192, 13.877], [8.563, 3.414, 12.219], [9.042, 3.619, 8.031], [3.614, 4.779, 5.548], [7.008, 1.477, 5.248], [1.905, 4.418, 9.497], [8.846, 6.849, 5.506], [0.566, 2.735, 11.63], [8.754, 3.414, 9.594], [8.65, 8.45, 7.657], [5.913, 5.393, 8.765], [3.567, 0.453, 9.451], [7.65, 1.418, 10.888], [7.793, 3.016, 10.833], [2.073, 2.154, 11.46], [5.998, 5.31, 10.395], [10.261, 7.587, 12.042], [7.008, 6.294, 11.087], [7.038, 2.917, 6.018], [7.82, 9.534, 9.918], [1.665, 5.462, 7.122], [5.262, 1.55, 13.249], [0.455, 5.983, 23.746], [9.235, 6.036, 20.05], [2.571, 4.134, 19.562], [8.095, 7.724, 21.737], [5.374, 0.729, 21.932], [1.129, 4.296, 18.129], [8.139, 2.473, 23.692], [4.053, 9.632, 20.1], [0.449, 2.483, 23.751], [5.288, 9.47, 18.417], [2.504, 7.664, 19.652], [10.435, 5.991, 18.325], [5.26, 6.161, 18.356], [0.448, 9.486, 23.752], [6.847, 4.224, 23.319], [7.872, 7.759, 19.601], [9.3, 9.496, 20.075], [4.025, 0.801, 18.079], [2.018, 5.77, 12.096], [6.738, 2.437, 19.768], [8.095, 4.222, 21.734], [8.139, 9.469, 23.698], [5.374, 4.229, 21.929], [1.597, 7.734, 23.323], [0.124, 0.731, 21.935], [2.676, 0.696, 19.617], [2.845, 7.74, 21.736], [3.99, 2.505, 20.019], [9.061, 4.264, 18.203], [8.095, 0.721, 21.739], [5.374, 7.732, 21.931], [9.227, 2.463, 20.061], [5.411, 2.406, 18.217], [0.122, 7.734, 21.936], [4.259, 2.48, 22.218], [6.845, 7.724, 23.322], [6.619, 0.622, 18.04], [6.202, 4.316, 18.15], [1.595, 0.734, 23.326], [8.144, 5.968, 23.692], [9.51, 2.478, 22.22], [5.959, 2.176, 16.118], [5.698, 2.477, 23.746], [2.89, 9.485, 23.696], [1.949, 4.518, 15.411], [4.232, 6.005, 16.513], [7.71, 4.279, 19.657], [0.072, 9.406, 18.432], [10.342, 2.674, 18.25], [1.426, 2.289, 19.551], [6.463, 7.779, 17.96], [7.954, 0.711, 19.618], [2.846, 4.232, 21.733], [2.895, 5.984, 23.687], [2.893, 2.487, 23.695], [9.512, 5.978, 22.22], [6.708, 6.083, 19.875], [1.211, 7.688, 17.983], [3.971, 5.766, 19.933], [9.508, 9.481, 22.224], [6.844, 0.724, 23.323], [6.774, 9.467, 19.893], [5.702, 5.978, 23.743], [4.262, 5.981, 22.214], [1.441, 5.954, 19.854], [0.124, 4.229, 21.935], [3.676, 3.689, 17.715], [1.458, 9.48, 19.893], [1.6, 4.231, 23.321], [4.258, 9.481, 22.222], [5.697, 9.477, 23.75], [2.845, 0.738, 21.74], [9.477, 0.7, 18.101], [1.443, 7.236, 15.19], [3.322, 1.679, 15.53], [4.974, 7.78, 14.803], [7.93, 0.735, 15.761], [3.095, 0.148, 16.41], [3.989, 7.819, 18.392], [9.244, 7.841, 18.089], [10.39, 2.861, 16.198], [3.538, 4.466, 16.102], [4.485, 3.967, 14.691], [1.707, 0.095, 17.572], [2.28, 1.26, 12.793], [4.511, 9.568, 16.396], [4.82, 2.257, 14.806], [2.943, 4.833, 10.881], [10.275, 5.62, 16.193], [7.824, 6.326, 13.179]]}, "structure_after_r2SCAN": {"cell_angstrom": [10.5, 10.5, 29.0], "elements": "O O Si O O Si O O O O Si Si O Si O O Si Si Si O Si O O O Si Si O O O O Si Si O O O O Si O O O O O Si O Si Si O Si O O O O Si O O O O O O O O Si O Si Si Si O O Si O O O O O Hf O O O O O O Hf Hf Hf Hf O Hf Hf O O O O O O O Hf O Hf O O O O O O Hf O Hf Hf O O Hf O Hf O O O O O Hf Hf Hf O O Hf O O O Hf O O O Hf Hf O O Hf O O O O Hf Hf O O O Tl O Tl Tl Ge O O O Ge O O O O Ge Ge O Tl", "tags": "100111001101111001110010100101000110100000010100001100010110011111110101211221212111122111112222212112211222112221221111111122221112212212112222111111111111111111", "positions_angstrom": [[10.147, 5.189, 11.132], [4.109, 6.675, 7.377], [1.584, 4.051, 7.9], [9.17, 10.013, 12.105], [6.307, 3.689, 10.689], [10.124, 3.865, 12.095], [2.352, 7.379, 5.624], [8.678, 5.124, 7.517], [2.366, 1.417, 9.912], [3.134, 3.279, 11.615], [1.629, 8.667, 6.344], [0.669, 6.421, 11.296], [1.279, 9.322, 12.649], [1.666, 8.655, 9.524], [6.502, 9.891, 12.083], [1.655, 8.47, 7.97], [7.398, 9.168, 8.433], [2.447, 10.274, 13.232], [7.819, 10.346, 11.252], [4.421, 5.632, 10.82], [3.836, 0.393, 6.202], [2.869, 3.189, 7.432], [2.338, 9.984, 14.799], [0.127, 3.354, 7.736], [0.638, 4.267, 15.133], [7.943, 5.652, 6.153], [7.91, 9.407, 5.333], [0.432, 9.49, 10.196], [6.96, 10.434, 7.513], [1.451, 7.151, 10.072], [5.672, 6.67, 7.797], [6.789, 10.482, 5.892], [5.194, 10.15, 5.652], [3.067, 9.43, 9.773], [3.944, 9.892, 12.674], [5.534, 3.272, 6.558], [10.483, 9.152, 11.721], [0.074, 8.82, 5.856], [6.182, 8.06, 8.492], [6.534, 6.389, 6.465], [7.602, 4.289, 5.281], [2.514, 9.981, 5.95], [3.943, 3.288, 6.202], [4.822, 0.654, 10.447], [9.007, 8.393, 6.059], [5.137, 0.288, 12.011], [3.984, 0.674, 7.807], [2.973, 6.073, 6.371], [8.116, 2.613, 7.184], [3.692, 1.853, 5.448], [10.562, 4.229, 13.589], [8.557, 3.431, 12.153], [9.042, 3.619, 8.031], [3.614, 4.779, 5.548], [7.008, 1.477, 5.248], [1.913, 4.425, 9.478], [8.846, 6.849, 5.506], [0.498, 2.708, 11.375], [8.708, 3.39, 9.574], [8.65, 8.45, 7.657], [5.913, 5.393, 8.765], [3.58, 0.439, 9.4], [7.648, 1.39, 10.886], [7.744, 2.989, 10.805], [2.017, 2.15, 11.333], [5.975, 5.286, 10.399], [10.204, 7.56, 11.956], [6.977, 6.234, 11.147], [7.038, 2.917, 6.018], [7.904, 9.522, 9.889], [1.665, 5.462, 7.122], [5.455, 1.602, 12.901], [0.844, 6.025, 23.305], [9.602, 6.08, 19.618], [2.955, 4.175, 19.135], [8.484, 7.766, 21.296], [5.763, 0.771, 21.491], [1.514, 4.33, 17.701], [8.528, 2.514, 23.251], [4.438, 9.69, 19.652], [0.838, 2.525, 23.31], [5.675, 9.518, 17.972], [2.89, 7.712, 19.22], [10.817, 6.039, 17.921], [5.636, 6.215, 17.915], [0.836, 9.528, 23.311], [7.236, 4.266, 22.878], [8.246, 7.804, 19.158], [9.67, 9.534, 19.642], [4.394, 0.852, 17.649], [1.962, 5.773, 12.05], [7.127, 2.485, 19.342], [8.484, 4.264, 21.293], [8.528, 9.511, 23.256], [5.763, 4.271, 21.488], [1.986, 7.776, 22.882], [0.513, 0.773, 21.494], [3.052, 0.742, 19.208], [3.234, 7.782, 21.295], [4.388, 2.546, 19.585], [9.449, 4.298, 17.799], [8.484, 0.763, 21.298], [5.763, 7.774, 21.49], [9.609, 2.495, 19.634], [5.789, 2.454, 17.806], [0.511, 7.776, 21.495], [4.648, 2.521, 21.777], [7.234, 7.766, 22.881], [6.992, 0.672, 17.609], [6.572, 4.364, 17.713], [1.984, 0.776, 22.885], [8.533, 6.01, 23.251], [9.899, 2.52, 21.78], [6.295, 2.224, 15.723], [6.087, 2.519, 23.305], [3.279, 9.527, 23.256], [2.264, 4.451, 14.958], [4.492, 6.042, 16.128], [8.079, 4.333, 19.225], [0.449, 9.457, 18.03], [10.739, 2.701, 17.879], [1.817, 2.357, 19.186], [6.843, 7.824, 17.502], [8.323, 0.752, 19.18], [3.234, 4.274, 21.292], [3.284, 6.026, 23.246], [3.282, 2.529, 23.254], [9.901, 6.02, 21.779], [7.074, 6.139, 19.435], [1.604, 7.749, 17.557], [4.353, 5.812, 19.486], [9.897, 9.523, 21.782], [7.233, 0.766, 22.882], [7.146, 9.504, 19.453], [6.09, 6.019, 23.302], [4.651, 6.022, 21.774], [1.822, 6.001, 19.423], [0.513, 4.27, 21.494], [4.026, 3.688, 17.286], [1.829, 9.51, 19.498], [1.989, 4.273, 22.88], [4.647, 9.523, 21.781], [6.086, 9.519, 23.309], [3.234, 0.78, 21.299], [9.84, 0.741, 17.675], [1.943, 7.236, 14.898], [3.609, 1.699, 15.114], [5.245, 7.859, 14.386], [8.462, 0.987, 15.309], [3.411, 0.219, 16.076], [4.378, 7.874, 17.965], [9.63, 7.881, 17.662], [10.701, 2.873, 15.828], [3.835, 4.493, 15.701], [4.821, 4.021, 14.31], [2.048, 0.232, 17.275], [2.123, 1.217, 12.637], [4.809, 9.621, 15.958], [5.118, 2.308, 14.461], [2.919, 4.829, 10.88], [10.663, 5.669, 15.823], [7.873, 6.153, 13.23]]}, "run_times": ["melt and quench of 2 cells with the learned potential PET-MAD, 64 runs (162 atoms): 2,270 to 5,699 s each on 4 vCPUs (AMD EPYC, Intel Xeon).", "r²SCAN relaxation, 128 runs (162 atoms): 89 to 699 s each on 16 vCPUs (AMD EPYC, Intel Xeon).", "HSE06 single point, 4 runs (162 atoms): 408 to 1,136 s each on 16 vCPUs (AMD EPYC, Intel Xeon)."]}